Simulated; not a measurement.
{"formula": "Ba8PdSn2", "space_group": "C2/m", "property": "magnetic ground state among collinear orders", "method": {"name": "r²SCAN", "program": "dft", "known_error": "On metals with no moment on V to Ni or in an f shell in our tests, it told rightly whether a magnet has a net moment or is an antiferromagnet in 4 of 7, gave moments to 7 of 18 that have no magnetic order, and made weak magnets' moments several times too large. Its competing phases and elements may have used any of our builds. Put on one zero, their energies agreed within 0.13 meV per atom in nine of ten, but about one magnetic run in fifty ended in another state."}, "notes": ["The moments are spins alone, and a site's is that within a sphere whose radius is about 0.4 of its atom's shortest bond.", "A label such as Ba1 counts that element's sites, in the structure's order.", "The values with spin–orbit coupling rest on a further run, with no atom moved and the spins started along c. All the others leave it out.", "The polarisation is averaged over about 0.1 eV.", "r²SCAN can give a metal moments that are too large, or that the real one lacks, and can choose the wrong order."], "caution": "Some of these results are doubtful; see the notes after them.", "structure": {"cell": {"a": 21.775, "b": 5.743, "c": 8.02, "beta": 103.55}, "sites": [["Ba", "4i", 0.0907, 0, 0.4267], ["Ba", "4i", 0.154, 0, 0.9581], ["Ba", "4i", 0.2864, 0, 0.6969], ["Ba", "4i", 0.4681, 0, 0.1946], ["Pd", "2a", 0, 0, 0], ["Sn", "4i", 0.3105, 0, 0.2753]], "relaxed_in": "r²SCAN", "starting_structure": "a calculated one from the Alexandria database"}, "values": {"magnetic_order": "ferromagnetic", "kind_of_order_is_decided_in_this_method": true, "net_moment_μB_per_formula_unit": 0.83, "magnetisation_T": 0.02, "site_moments_μB": {"Ba1": [0.11, 0.0], "Ba2": [0.03, -0.03], "Ba3": [0.05, -0.05], "Ba4": [0.08, 0.04]}, "spin_polarisation_at_fermi_level_percent": 10, "with_spin_orbit": {"net_spin_moment_μB_per_formula_unit": 0.96}, "without_it_on_the_same_k_points": {"net_spin_moment_μB_per_formula_unit": 0.96}, "list_of_orders": [{"order": "parallel spins", "energy_meV_per_magnetic_atom": -33}, {"order": "weak moments", "energy_meV_per_magnetic_atom": -25}, {"order": "no moments", "energy_meV_per_magnetic_atom": 0}]}, "ground_state": {"method": "r²SCAN", "program": "dft", "energy_above_hull_meV_per_atom": 76}, "notes_on_the_results": {"notes": ["By their coarse meshes of k-points, the list's energies can be several meV off.", "This is the lowest state found from seven collinear starts. The list's distances and energies, per magnetic atom, are from rougher runs with fewer k-points, on the structure relaxed from parallel spins. With the two compared states relaxed and with the full k-points, the best other state lies 11.0 meV per magnetic atom higher. Most of the moment lies outside the spheres of the atoms that count as magnetic, so these energies aren't couplings between those atoms' spins. The atoms that count as magnetic here are 1/4 of the Ba.", "In its magnetic order, a distortion shifts atoms by up to 0.02 Å, which is averaged out in the structure that is given."]}}